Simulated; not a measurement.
{"series": "added F (3/4 for each (1×1) cell), on bare bcc (100) faces of the class: metal", "what_changes": "the material, and with it the slab's cell and thickness", "about": "These values are gathered from the members' own records, and the series may have further members that aren't given here. A pair of members is compared in the methods that have both. The methods disagree on it if two put it in opposite orders, each by more than any stated margin, and it's otherwise too close to tell if one is within that margin. Signs are counted likewise. A percentage is null where the mean size is within the margin. Agreement between methods doesn't show that they're right.", "quantities": [{"quantity": "the mean energy of 1/2 F₂(g) → F(surface), in eV", "methods_and_checks": ["r²SCAN+rVV10, on the lowest structures that a search on learned potentials and DFT's relaxations found. A mean or a change counts from the starting surface. RPBE and rev-vdW-DF2 are single points on the r²SCAN+rVV10 structures and lattice, and of those only rev-vdW-DF2 has dispersion. The cell keeps the untreated lattice, so a modified layer can be strained. Energies have no zero-point, thermal or spin–orbit terms, and none is a barrier. Against measurements, r²SCAN+rVV10 overbound atoms on metals by a mean 12% of their bonds (28% for halogens), where RPBE erred by 5%, and its shifts of levels were off by 38%. Both missed our marks."], "members": [{"member": "bare Mo(100), at 7.6 per nm²", "note": "The added atoms lie on the surface, and break none of its back bonds. New bonds among the surface's own atoms: 2 Mo–Mo. These changes count from a shifted, turned or mirrored copy of the starting surface, which is nearer to this structure. Its own record lists a doubt.", "r²SCAN+rVV10": -4.6, "RPBE": -4.02, "rev-vdW-DF2": -4.33}, {"member": "bare Nb(100), at 6.9 per nm²", "note": "The added atoms lie on the surface, and break none of its back bonds. Its own record lists a doubt.", "r²SCAN+rVV10": -5.14, "RPBE": -4.55, "rev-vdW-DF2": -4.82}, {"member": "bare W(100), at 7.5 per nm²", "note": "The added atoms lie on the surface, and break none of its back bonds. Its own record lists a doubt.", "r²SCAN+rVV10": -4.8, "RPBE": -4.32, "rev-vdW-DF2": -4.5}], "agreement": {"margin": 0.03, "all methods": {"on_each_member's_sign": {"agree": 3, "disagree": 0}, "on_each_pair's_order": {"agree": 3, "disagree": 0}}, "RPBE against r²SCAN+rVV10": {"on_each_member's_sign": {"agree": 3, "disagree": 0}, "on_each_pair's_order": {"agree": 3, "disagree": 0}, "mean_difference": 0.55, "mean_absolute_difference_as_percent_of_the_mean_size": 11.3, "mean_absolute_difference_in_changes_between_members_as_percent_of_their_mean_size": 20.4}, "rev-vdW-DF2 against r²SCAN+rVV10": {"on_each_member's_sign": {"agree": 3, "disagree": 0}, "on_each_pair's_order": {"agree": 3, "disagree": 0}, "mean_difference": 0.297, "mean_absolute_difference_as_percent_of_the_mean_size": 6.1, "mean_absolute_difference_in_changes_between_members_as_percent_of_their_mean_size": 9.3}}}, {"quantity": "the change of the work function, in eV", "methods_and_checks": ["r²SCAN+rVV10, on the lowest structures that a search on learned potentials and DFT's relaxations found. A mean or a change counts from the starting surface. RPBE and rev-vdW-DF2 are single points on the r²SCAN+rVV10 structures and lattice, and of those only rev-vdW-DF2 has dispersion. The cell keeps the untreated lattice, so a modified layer can be strained. Energies have no zero-point, thermal or spin–orbit terms, and none is a barrier. Against measurements, r²SCAN+rVV10 overbound atoms on metals by a mean 12% of their bonds (28% for halogens), where RPBE erred by 5%, and its shifts of levels were off by 38%. Both missed our marks."], "members": [{"member": "bare Mo(100), at 7.6 per nm²", "note": "Its own record lists a doubt.", "r²SCAN+rVV10": 1.2, "RPBE": 1.17, "rev-vdW-DF2": 1.12}, {"member": "bare Nb(100), at 6.9 per nm²", "note": "Its own record lists a doubt.", "r²SCAN+rVV10": 1.05, "RPBE": 1.07, "rev-vdW-DF2": 1.04}, {"member": "bare W(100), at 7.5 per nm²", "note": "Its own record lists a doubt.", "r²SCAN+rVV10": 1.67, "RPBE": 1.62, "rev-vdW-DF2": 1.58}], "agreement": {"margin": 0.03, "all methods": {"on_each_member's_sign": {"agree": 3, "disagree": 0}, "on_each_pair's_order": {"agree": 3, "disagree": 0}}, "RPBE against r²SCAN+rVV10": {"on_each_member's_sign": {"agree": 3, "disagree": 0}, "on_each_pair's_order": {"agree": 3, "disagree": 0}, "mean_difference": -0.02, "mean_absolute_difference_as_percent_of_the_mean_size": 2.6, "mean_absolute_difference_in_changes_between_members_as_percent_of_their_mean_size": 11.3}, "rev-vdW-DF2 against r²SCAN+rVV10": {"on_each_member's_sign": {"agree": 3, "disagree": 0}, "on_each_pair's_order": {"agree": 3, "disagree": 0}, "mean_difference": -0.06, "mean_absolute_difference_as_percent_of_the_mean_size": 4.6, "mean_absolute_difference_in_changes_between_members_as_percent_of_their_mean_size": 12.9}}}]}